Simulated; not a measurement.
{"formula": "VFe3Co", "space_group": "P2_1/m", "property": "magnetocrystalline anisotropy and orbital moments", "method": {"name": "r²SCAN with spin–orbit coupling, in the projected form, by second variation, summed by tetrahedra, without the spins' canting", "program": "dft", "known_error": "On 20 ferromagnetic metals in our tests, given their measured structures and orders, it had the measured easy direction for 16 and the anisotropy constant within a factor of two for 10, but another order can reverse its sign. r²SCAN has no unique form for spins that can tilt. On 60 random magnets with small cells, in the DFT code but with smearing, older PAW data and coarser k-meshes, the spin–orbit part in its multicollinear form, which we trust less, differed from the projected form's by a median of 21%, and had the other sign for 6."}, "notes": ["In the calculated order, spins are parallel out to 2.44 Å, and opposed in all of the Fe3–V pairs at 2.48 Å and in none of the Fe2–Fe2 pairs at 2.49 Å. An element's sites are numbered as they come in the structure. The real crystal's pattern can be another.", "The anisotropy is for 0 K, and includes the dipolar energy. We haven't tested the orbital moments against measurements.", "The remaining notes are on the crystal's structure and ground state.", "r²SCAN puts the magnetic metals Cr, Fe and Co too low in energy beside many of their compounds, so one that has been made can seem unstable, most of all where that element is among its competing phases.", "r²SCAN can give a metal moments that are too large, or that the real one lacks, and can choose the wrong order."], "caution": "Some of these results are doubtful; see the notes after them.", "values": {"anisotropy_constant_MJ_per_m3": 0.023, "anisotropy_energy_meV_per_magnetic_atom": 0.0017, "easy_axis": "b", "hard_axis": "[1 0 0.47]", "direction_is_clear_of_the_k_point_error": false, "spin_magnetisation_T": 1.58, "orbital_moments_μB": {"spins along b": {"V": -0.027, "Fe1": 0.053, "Fe2": 0.05, "Fe3": 0.052, "Co": 0.068}, "spins along [−0.61 0 1]": {"V": -0.028, "Fe1": 0.051, "Fe2": 0.047, "Fe3": 0.053, "Co": 0.071}}}, "structure": {"cell": {"a": 4.753, "b": 4.078, "c": 6.294, "beta": 102.69}, "sites": [["V", "2e", 0.0522, 0.25, 0.3447], ["Fe", "2e", 0.2563, 0.25, 0.7542], ["Fe", "2e", 0.6502, 0.25, 0.5475], ["Fe", "2e", 0.8439, 0.25, 0.9479], ["Co", "2e", 0.452, 0.25, 0.1469]], "relaxed_in": "r²SCAN", "starting_structure": "a calculated one from the Alexandria database"}, "ground_state": {"method": "r²SCAN", "program": "dft", "energy_above_hull_meV_per_atom": 35, "magnetic_order": "ferrimagnetic"}, "notes_on_the_results": {"notes": ["Spin–orbit coupling is added to the collinear state by second variation. In r²SCAN the spin moments within atomic spheres are V −1.37, Fe1 2.78, Fe2 2.64, Fe3 2.82, Co 1.95 μB. The magnetic atoms are taken to be those of V, Fe1, Fe2, Fe3 and Co.", "The easiest direction comes out as b. Spins along [−0.61 0 1] cost 0.0017 meV per magnetic atom more, and along [1 0 0.47], the hardest, 0.0238. The barrier between the first two is K = 0.0225 MJ/m³, to within about 0.0147 from the k-points and how they are summed. K is too near its error, so which direction is easier isn't settled.", "In meV per magnetic atom, the energy along [−0.61 0 1] less that along b is made of +0.0018 from spin–orbit coupling in second variation with smearing, +0.0008 from removing the smearing and −0.0010 from the dipolar fields between the atoms (without a sample's shape). Half the change in each element's spin–orbit energy is V +0.0020, Fe +0.0114, Co −0.0114. That splits what two elements cause together equally between them, and would add up to the first part if second order were exact.", "Orbital moments are means over a site's atoms, projected on orthogonalised (Löwdin) atomic orbitals, in second variation, and positive where parallel to the atom's spin.", "The anisotropy field 2|K|/M would be 0.0358 T and the hardness 0.11, but no field, magnetic hardness or energy product is given as a value, since K's sign isn't settled.", "The elements' parts nearly cancel, so second variation may be far off a self-consistent result.", "The dipolar part is summed over the spin density of the run without spin–orbit coupling. It leaves out each atom's field on itself, taking an atom to be all the points that lie nearest to it. With touching spheres as the atoms, it would be −0.0011 meV per magnetic atom, in place of −0.0010.", "In its projected form, r²SCAN sees the spin density only along the direction that is being tested, so a tilt of the spins away from that direction has no exchange field. Symmetry lets the spins cant when they lie along some of these directions. The projected form leaves out the energy of that canting, which can exceed the whole anisotropy, and reverse its sign.", "The finest k-mesh has 2,800 points. The directions' energies are summed on it by tetrahedra, which have no smearing but converge more slowly with the k-mesh. The density, the spin and orbital moments and the elements' shares have a Gaussian smearing of 0.1 eV. The PAW data and the cutoff, of 561 eV, are the defaults of the DFT code."]}, "run_times": {"this_property": ["r²SCAN single point (10 atoms, 350 k-points, spin-polarised): 43 s on 8 vCPUs (Intel Xeon).", "NumPy and SciPy, dipolar sum over the spin density: 6 s on 8 vCPUs (Intel Xeon).", "r²SCAN single point with force-theorem magnetic anisotropy, continued from the converged state (10 atoms, 350 k-points, 2,800-point k-mesh for the non-self-consistent bands, spin-polarised): 9.2 min on 8 vCPUs (Intel Xeon).", "Together these used 80 vCPU-minutes."]}}